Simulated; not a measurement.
{"formula": "BaPd2As2", "space_group": "I4/mmm", "property": "relaxed structure and ground state", "method": {"name": "HSEsol", "program": "dft", "in_general": "The crystal is relaxed with density functional theory in a plane-wave PAW code, using HSEsol, a hybrid of PBEsol with a quarter of exact exchange at short range, with spin. DFT starts from a learned potential's guess (PET-MAD or PET-OMat) where that lies near the starting structure, and from the starting structure too where the guess goes far. A few collinear magnetic orders are tried wherever a moment survives, and the relaxation keeps the starting symmetry unless such an order lowers it. All this is at 0 K, for perfectly ordered crystals, without zero-point energy, spin–orbit coupling, a Hubbard U or long-range dispersion forces. Here r²SCAN relaxes each crystal first and searches its magnetic orders. HSEsol then relaxes it again on a coarser k-mesh, and its energy is corrected to the usual mesh by the change that r²SCAN shows between the two. In HSE06, where we tested it, that leaves an error of about 2 meV per atom in an insulator, and up to 20 in a metal. Where both functionals give a crystal no moments and a gap of over 0.15 eV, and r²SCAN shows that the coarser mesh displaces its structure, that is corrected in the same way.", "caveats": ["HSEsol keeps HSE06's screening length, which HSE06's authors chose partly by its agreement with 13 solids' measured band gaps."]}, "notes": ["HSEsol began from r²SCAN's result, and ran on a coarser k-mesh. Its energy is corrected to the usual mesh by the change that r²SCAN shows between the two, which in a metal leaves it uncertain by 5 to 20 meV per atom."], "values": {"volume_Å3_per_atom": 20.24, "density_g_per_cm3": 8.21, "formation_energy_eV_per_atom": -0.905, "band_gap_eV": 0.0, "magnetic_order": "none"}, "structure": {"cell": {"a": 4.453, "c": 10.205}, "sites": [["Ba", "2a", 0, 0, 0], ["Pd", "4d", 0, 0.5, 0.25], ["As", "4e", 0, 0, 0.3737]], "relaxed_in": "HSEsol", "starting_structure": "a calculated one from the Materials Project", "before_relaxation": {"space_group": "I4/mmm", "cell": {"a": 4.531, "c": 10.696}, "sites": [["Ba", "2a", 0, 0, 0], ["Pd", "4d", 0, 0.5, 0.25], ["As", "4e", 0, 0, 0.3681]]}}, "notes_on_the_results": {"notes": ["Relaxed BaPd₂As₂: space group I4/mmm, 5 atoms in the primitive cell, 20.24 Å³ per atom, 8.21 g/cm³", "Neighbours: Ba has 8 Pd at 3.39 Å and 8 As at 3.40 Å [2 more As at 3.81 Å]. Pd has 4 As at 2.56 Å, 4 Pd at 3.15 Å and 4 Ba at 3.39 Å [PdAs₄ tetrahedron, angles 104 to 121°]. As has 4 Pd at 2.56 Å, 1 As at 2.58 Å and 4 Ba at 3.40 Å.", "Formation energy: −0.905 eV per atom, from bcc Ba (space group Im-3m), fcc Pd (space group Fm-3m, ferromagnetic in the lowest state that our search found in HSEsol, unlike the real metal) and black As (space group Cmce; HSEsol puts this form 19 meV per atom lower than grey As).", "Magnetism: no moments. No lower state with moments came from a search in r²SCAN, or from a start with high spins in HSEsol.", "r²SCAN had relaxed the crystal to 21.28 Å³ per atom.", "Band gap (HSEsol): none, so it is a metal."]}, "run_times": {"this_calculation": ["The learned potential PET-MAD, first guess at the structure, which DFT may not use (5 atoms): 16 s on 4 vCPUs (Intel Xeon).", "r²SCAN single point, 7 runs (5 atoms): from 5 s (288 k-points, spin-polarised, light settings) to 12 s (864 k-points) on 4 vCPUs, summing to 57 s.", "r²SCAN relaxation, 2 runs (5 atoms): 12 s (400 k-points, 5 steps) and 17 s (864 k-points, 4 steps) on 4 vCPUs (AMD EPYC).", "HSEsol single point, 3 runs (5 atoms, 147 k-points): from 2.2 min (spin-polarised) to 14 min on 16 vCPUs, summing to 19 min.", "HSEsol relaxation (5 atoms, 147 k-points, 7 steps): 22 min on 16 vCPUs (AMD EPYC).", "Together these used 11 vCPU-hours."]}}